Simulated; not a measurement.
{"molecule": "Rh(chd)", "what": "The cross section and rate for the ionisation of (1,3-cyclohexadiene)rhodium by electrons, with its polarisability, in the gas", "formula": "C6H8Rh", "ligands": {"chd": "1,3-cyclohexadiene"}, "about": "Each species is calculated as one molecule in vacuum, in its lowest form found. Molecules are chosen to fill series, and some have never been made.", "series": ["The ions of M(chd), in the gas", "The ions of RhL (L neutral), in the gas"], "method": {"structure": "The lowest form found of the neutral, a doublet, from starts that the learned potential OrbMol-v2 proposed. It was relaxed in ωB97X-D3(BJ), in PySCF.", "cross_section": "The binary-encounter-Bethe (BEB) model of Kim and Rudd (Phys. Rev. A 50, 3954), a formula with no fitted constant, on the binding and kinetic energies of Hartree–Fock orbitals from PySCF 2.15.1. Those are in def2-TZVP. The level with the largest share (80%) of the orbital that ωB97X-D3(BJ)'s ion lacks is moved to ωB97M-V's vertical ionisation energy, as is any that lies above that, and the others keep Hartree–Fock's energies, which are often too deep. The rates depend strongly on those levels, so they're rougher than the peak. It's the total over all the ions that a collision gives, but leaves out excitation followed by autoionisation. Orbitals of like energies are listed together. Atoms beyond Ne have that basis uncontracted, and SBKJC core potentials, after Huo and Kim (Chem. Phys. Lett. 319, 576). Ionisation from those cores is left out.", "on_G₀W₀'s_levels": "The same sum, on ωB97X-D3(BJ)'s orbitals in that basis, with their binding energies from PySCF's G₀W₀ (density-fitted, by analytic continuation), and with no level moved. Each estimates a band of the photoelectron spectrum, without spin–orbit coupling, though beyond about 20 eV a real band often breaks up into satellites. Levels that DFT puts deeper than 40 eV only keep DFT's energies, and are marked so. A level's make-up is Löwdin's, in the free atoms' orbitals. Each spin has levels of its own, which only roughly stand for the ion's multiplets.", "dipole_and_polarisability": "ωB97M-V without its VV10 term, in PySCF, with all electrons in x2c-TZVPPall and diffuse functions. The polarisability is the electronic part alone, from the dipole in small static fields."}, "checks_against_measurements": ["On 1 measured peak cross section of a transition metal's compound, BEB on Hartree–Fock's levels is off by 0.30 Å² (2.0%), but that is too few to judge. BEB on G₀W₀'s levels is off by 9.7%.", "The rates, and the cross sections away from the peak, aren't checked.", "On 23 measured first photoelectron bands of transition metals' compounds (mostly closed shells), G₀W₀ is off by a mean of 0.25 eV (2.6%) and at most 0.7 eV, which passes the limit of 5% that was set beforehand. Their deeper levels aren't checked.", "On 16 measured polarisabilities (of hydrides, halides, three metallocenes and OsO4), ωB97M-V is off by a mean of 0.31 Å³ (3.6%), which passes the limit of 6% that was set beforehand, as do its trends. It had no case like this one, so this counts as unchecked."], "vertical_ionisation_energy_eV": {"ωB97M-V": 5.93, "PBE0-D3(BJ)": 5.93, "r²SCAN-D4": 5.89, "B2GP-PLYP-D3(BJ)": 5.83, "CCSD(T)": 5.87}, "Hartree–Fock_orbitals_[binding_eV,kinetic_eV,electrons]": [[6.2, 38.1, 1, "moved to the ionisation energy"], [7.5, 40.4, 1], [8.9, 51.2, 1], [9.2, 69.4, 1], [9.9, 51.5, 1], [9.9, 60.0, 1], [10.0, 72.0, 1], [10.7, 71.0, 2], [10.9, 70.2, 1], [11.6, 55.1, 1], [11.8, 39.0, 1], [11.9, 34.8, 1], [12.7, 36.5, 4], [13.6, 27.8, 1], [13.6, 34.3, 1], [15.0, 33.0, 3], [15.4, 34.9, 3], [16.5, 24.1, 2], [17.7, 34.5, 2], [18.5, 26.1, 2], [21.8, 36.9, 2], [22.5, 37.0, 2], [27.1, 39.0, 4], [30.4, 37.5, 2], [61.1, 64.7, 3], [64.5, 64.6, 3], [98.7, 43.1, 1], [101.4, 42.9, 1], [305.3, 435.9, 12]], "BEB_cross_section_Å²": {"8 eV": 0.473, "10 eV": 1.18, "12 eV": 2.31, "15 eV": 4.61, "20 eV": 8.85, "30 eV": 14.9, "50 eV": 19.8, "70 eV": 20.7, "100 eV": 20.2, "200 eV": 16.1, "500 eV": 9.53, "1000 eV": 5.8}, "its_peak": {"eV": 74, "Å²": 20.8}, "BEB_rate_coefficient_for_Maxwellian_electrons_m³_per_s": {"kT = 2 eV": {"value": 1.6e-15, "with_the_methods'_highest_and_lowest_ionisation_energies": [1.6e-15, 1.7e-15]}, "kT = 3 eV": {"value": 7.9e-15, "with_the_methods'_highest_and_lowest_ionisation_energies": [7.9e-15, 8.1e-15]}, "kT = 5 eV": {"value": 3.7e-14, "with_the_methods'_highest_and_lowest_ionisation_energies": [3.7e-14, 3.8e-14]}, "kT = 10 eV": {"value": 1.6e-13, "with_the_methods'_highest_and_lowest_ionisation_energies": [1.6e-13, 1.6e-13]}}, "on_G₀W₀'s_levels": {"G₀W₀_levels_[binding_eV,kinetic_eV,electrons,make-up]": [[5.9, 50.2, 1, "53% C 2p, 38% Rh 4d"], [6.9, 67.8, 1, "89% Rh 4d"], [7.3, 67.0, 2, "86% Rh 4d"], [7.5, 70.4, 1, "94% Rh 4d"], [7.8, 69.4, 2, "92% Rh 4d"], [7.9, 55.9, 1, "64% Rh 4d, 31% C 2p"], [8.3, 57.7, 1, "67% Rh 4d, 28% C 2p"], [9.0, 41.9, 1, "62% C 2p, 24% Rh 4d"], [9.8, 50.2, 1, "44% C 2p, 39% Rh 4d"], [11.1, 35.7, 2, "76% C 2p, 20% H 1s"], [11.8, 33.2, 2, "79% C 2p"], [11.8, 37.4, 2, "73% C 2p, 21% H 1s"], [12.7, 29.9, 2, "62% C 2p, 31% H 1s"], [13.8, 33.4, 4, "72% C 2p, 22% H 1s"], [14.1, 35.2, 2, "87% C 2p"], [15.3, 24.4, 2, "70% C 2p, 24% H 1s"], [16.2, 35.6, 2, "39% H 1s, 34% C 2p"], [16.9, 26.1, 2, "62% C 2p, 26% H 1s"], [19.2, 37.8, 2, "46% C 2p, 33% C 2s"], [19.9, 37.9, 2, "40% C 2p, 35% C 2s"], [23.1, 41.0, 2, "59% C 2s, 24% C 2p"], [23.6, 38.9, 2, "57% C 2s, 23% C 2p"], [25.9, 38.2, 2, "67% C 2s"], [54.5, 65.0, 5, "99% Rh 4p", "DFT's"], [55.6, 64.7, 1, "98% Rh 4p", "DFT's"], [87.9, 43.7, 2, "98% Rh 4s", "DFT's"], [279.5, 435.5, 12, "99% C 1s", "DFT's"]], "BEB_cross_section_Å²": {"8 eV": 0.662, "10 eV": 2.29, "12 eV": 4.06, "15 eV": 7.25, "20 eV": 12.4, "30 eV": 19.4, "50 eV": 24.6, "70 eV": 25.4, "100 eV": 24.4, "200 eV": 19.2, "500 eV": 11.2, "1000 eV": 6.8}, "its_peak": {"eV": 69, "Å²": 25.4}, "BEB_rate_coefficient_for_Maxwellian_electrons_m³_per_s": {"kT = 2 eV": 2.6e-15, "kT = 3 eV": 1.3e-14, "kT = 5 eV": 5.5e-14, "kT = 10 eV": 2.2e-13}, "agreement": "Its first level, at 5.87 eV, is 1% below ωB97M-V's vertical ionisation energy. Its peak is 22% above that on Hartree–Fock's levels, and its rate at kT = 3 eV is 58% above theirs."}, "in_ωB97M-V": {"dipole_moment_D": 0.84, "mean_polarisability_Å³": 15.1}, "atoms_in_ωB97X-D3(BJ)_Å": "Rh 0.000 0.000 0.000; C 2.690 0.026 -1.185; C 1.989 1.272 -1.783; C 0.881 1.815 -0.894; C 0.986 1.770 0.508; C 1.680 0.628 1.086; C 2.173 -0.342 0.196; H 3.780 0.197 -1.127; H 2.562 -0.843 -1.852; H 2.730 2.074 -1.955; H 1.570 1.036 -2.774; H 0.267 2.610 -1.331; H 0.476 2.490 1.156; H 1.692 0.482 2.170; H 2.585 -1.261 0.628", "run_times": ["ωB97X-D3(BJ) relaxations of a neutral species, with its vibrations, and its single points in four functionals and with spin–orbit coupling, and its ions at that structure, its Hartree–Fock orbitals and its dipole in small fields, in PySCF (15 atoms): 1,448 s on 8 vCPUs (AMD EPYC).", "ωB97X-D3(BJ) single points of a neutral and its cation, with the neutral's Hartree–Fock orbitals and G0W0 levels, in PySCF (15 atoms): 223 s on 8 vCPUs (AMD EPYC)."]}